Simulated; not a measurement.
{"formula": "CoFeS4", "space_group": "P2/m", "property": "plasma frequency and Fermi velocity", "method": {"name": "r²SCAN", "program": "The DFT code and BoltzTraP2 26.3.1", "known_error": "In our tests on 28 metals, its plasma frequencies missed the measured ones by 13% in the median and were mostly too high, most of all in the magnets Fe and FeSn, at 1.7 and 2.6 times the measured."}, "notes": ["BoltzTraP2 interpolated the bands from 668 irreducible k-points. The sums over the Fermi surface are at 300 K, without spin–orbit coupling. The plasma frequency is Drude's, unscreened. All electrons are taken to have one mean free path λ, which isn't calculated. Correlations that make electrons heavier are left out.", "These are the figures of the magnetic order that is given, and can change much with that order.", "The remaining notes are on the crystal's structure and ground state.", "Without a U, r²SCAN can turn an insulating sulfide or selenide with moments into a metal, as r²SCAN did GaV₄S₈ in our tests, though most such metals had no gap in HSE06 either.", "r²SCAN can give a metal moments that are too large, or that the real one lacks, and can choose the wrong order."], "structure": {"cell": {"a": 4.489, "b": 3.427, "c": 5.435, "beta": 90.82}, "sites": [["Co", "1a", 0, 0, 0], ["Fe", "1h", 0.5, 0.5, 0.5], ["S", "2m", 0.1984, 0, 0.384], ["S", "2n", 0.3114, 0.5, 0.8797]], "relaxed_in": "r²SCAN", "starting_structure": "a calculated one from the Open Quantum Materials Database"}, "values": {"plasma_frequency_eV": 2.14, "rms_fermi_velocity_1e5_m_per_s": 3.61, "resistivity_times_mean_free_path_1e-16_ohm_m2": 40.8, "lowest_plasma_frequency_eV": 1.85, "highest_plasma_frequency_eV": 2.51, "resistivity_times_mean_free_path_along_best_axis_1e-16_ohm_m2": 31.3, "resistivity_times_mean_free_path_along_worst_axis_1e-16_ohm_m2": 49.6, "spin_polarisation_of_current_percent": 100}, "ground_state": {"method": "r²SCAN", "program": "dft", "energy_above_hull_meV_per_atom": 18, "magnetic_order": "ferromagnetic"}, "notes_on_the_results": {"notes": ["The plasma frequency is 2.51 eV at 20° from a, 2.02 along b and 1.85 at 19° from [101], with a root mean square of 2.14.", "The resistivity times λ is 31.3 × 10⁻¹⁶ Ω m² at 22° from a, 46.6 at 17° from [101] and 49.6 along b, with a harmonic mean of 40.8.", "The mean plasma frequency is 2.14 eV for the majority spin and 0.00 eV for the minority spin, which add in squares. In these sums the two spins have 0.19 and 0.00 states per eV and atom. With one relaxation time, the current's spin polarisation is 100%, in favour of the majority spin."]}, "run_times": {"this_property": ["r²SCAN single point with band energies, 3 runs (6 atoms, 1,056 k-points, spin-polarised): from 16 s (bands at 320 k-points) to 38 s (bands at 668 k-points) on 16 vCPUs, summing to 81 s.", "BoltzTraP2, band interpolation and Boltzmann transport, 2 runs (6 atoms, 2 bands): 2 s (257 irreducible k-points) and 4 s (668 irreducible k-points) on 4 vCPUs (AMD EPYC).", "Together these used 22 vCPU-minutes."]}}